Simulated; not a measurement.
{"formula": "Cu2V3(P5TeO20)(PO4)", "space_group": "P1", "property": "band gap", "method": {"name": "HSE06, without phonons or spin–orbit coupling, but for the values that name the coupling", "program": "dft", "known_error": "In our tests on 44 magnetic insulators of 3d metals, HSE06 missed the measured gap, mostly an edge of absorption, by 0.7 eV on average, and was usually too wide."}, "notes": ["HSE06 can hold up moments and open a false gap in a compound that is really a metal, as many with one d electron or a mixed valence are.", "That is with the moments along c, and is only an estimate, since a magnet's band edges may be other states in the two methods.", "Coordinates of k are in the reciprocal axes of the conventional cell.", "The remaining notes are on the crystal's structure and ground state.", "r²SCAN binds monovalent Cu in oxides too weakly against divalent Cu and the metal, by about 0.1 eV for each Cu atom in our test against measurement. So it makes Cu₂O unstable against CuO and Cu, though the real one is stable.", "r²SCAN+U can choose the wrong magnetic order, or give one to a crystal that really has none.", "With a U, an order of the d orbitals can distort a crystal far more than it really does."], "caution": "The crystal's structure or ground state is in some doubt; see the notes after the results.", "structure": {"cell": {"a": 8.363, "b": 8.368, "c": 8.422, "alpha": 117.81, "beta": 118.77, "gamma": 91.29}, "sites": [["Cu", "1a", 0, 0, 0], ["Cu", "1a", 0.4949, 0.4356, 0.9914], ["V", "1a", 0.139, 0.7688, 0.6829], ["V", "1a", 0.3401, 0.5864, 0.2589], ["V", "1a", 0.8407, 0.0876, 0.2868], ["P", "1a", 0.0643, 0.1746, 0.7818], ["P", "1a", 0.2405, 0.3923, 0.5032], ["P", "1a", 0.408, 0.9152, 0.1807], ["P", "1a", 0.5502, 0.9416, 0.7701], ["P", "1a", 0.7379, 0.4824, 0.4593], ["P", "1a", 0.9403, 0.6651, 0.1973], ["O", "1a", 0.0136, 0.644, 0.3895], ["O", "1a", 0.0853, 0.6255, 0.1343], ["O", "1a", 0.088, 0.1938, 0.3412], ["O", "1a", 0.1213, 0.9967, 0.6958], ["O", "1a", 0.1892, 0.5327, 0.6528], ["O", "1a", 0.2197, 0.9088, 0.9981], ["O", "1a", 0.2503, 0.351, 0.9591], ["O", "1a", 0.2929, 0.4503, 0.3866], ["O", "1a", 0.3947, 0.8543, 0.7784], ["O", "1a", 0.4021, 0.7193, 0.1428], ["O", "1a", 0.41, 0.0521, 0.3868], ["O", "1a", 0.4235, 0.3707, 0.6798], ["O", "1a", 0.5209, 0.8126, 0.5523], ["O", "1a", 0.5377, 0.1383, 0.8002], ["O", "1a", 0.5756, 0.5135, 0.2913], ["O", "1a", 0.5836, 0.9988, 0.202], ["O", "1a", 0.6582, 0.4338, 0.5679], ["O", "1a", 0.7404, 0.504, 0.0153], ["O", "1a", 0.7471, 0.9708, 0.9605], ["O", "1a", 0.7969, 0.3287, 0.3336], ["O", "1a", 0.9015, 0.6755, 0.6392], ["O", "1a", 0.9086, 0.8535, 0.2394], ["O", "1a", 0.9339, 0.1985, 0.5971], ["O", "1a", 0.9599, 0.1579, 0.8838], ["Te", "1a", 0.6317, 0.2648, 0.6778]], "relaxed_in": "r²SCAN+U (U = 1 eV on V)", "starting_structure": "a calculated one from the Materials Project"}, "values": {"band_gap_eV": 1.46, "gap_type": "direct", "valence_top_at": "zone-boundary point k = (0.5, −0.5, 0)", "conduction_bottom_at": "zone-boundary point k = (0.5, −0.5, 0)", "least_direct_gap_eV": 1.46, "band_gap_with_spin_orbit_eV": 1.46, "sizes_of_the_largest_moments_within_atomic_spheres_μB": {"V": 1.54, "Cu": 0.79}}, "ground_state": {"method": "r²SCAN+U", "program": "dft", "energy_above_hull_meV_per_atom": 41, "band_gap_eV": 0.09, "band_gap_with_spin_orbit_eV": 0.09, "magnetic_order": "ferrimagnetic"}, "notes_on_the_results": {"notes": ["Both edges belong to the majority spin.", "The conduction bands are as low at a point near k = (0.39, −0.5, 0), to within 0.01 eV.", "Spin–orbit coupling doesn't change the gap in r²SCAN+U on this structure, and so is taken not to change HSE06's.", "The coupling changes the ground state's gap by at most a third, and on average narrows its direct gaps by under a third of the least one, so the bands are taken not to be inverted by it.", "The remaining notes are on the crystal's structure and ground state.", "The crystal's relaxation moved far from the starting structure.", "The crystal's relaxation began in space group R3 with 36 atoms in the primitive cell, and didn't keep that symmetry.", "The ground state's band edges weren't searched for again with spin–orbit coupling, so its gap with that may be too wide."]}, "run_times": {"this_property": ["HSE06 single point with band energies, 2 runs (36 atoms, 3×3×3 k-mesh, spin-polarised): 2.8 min (bands at 7 k-points) and 3.0 min (bands at 8 k-points) on 32 vCPUs (AMD EPYC)."]}}